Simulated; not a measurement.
{"formula": "Fe2Pt8Au", "space_group": "C2/m", "property": "relaxed structure and formation energy", "method": {"name": "r²SCAN", "program": "our DFT code", "known_error": "On magnetic metals in our tests, it missed measured formation enthalpies by 0.08 eV per atom and volumes by 2% on average. Its competing phases and elements may have used any of our builds. Put on one zero, their energies agreed within 0.13 meV per atom in nine of ten, but about one magnetic run in fifty ended in another state."}, "notes": ["A learned potential took the relaxation's first steps, and DFT finished it. No distortion of lower symmetry was looked for, except any that an order of spins or orbitals brings, so the crystal may be unstable against one.", "The values with spin–orbit coupling rest on a further run, with no atom moved and the spins started along c. All the others leave it out. In our tests on six compounds, our DFT code and VASP differed by 0.01 eV per atom on average in the coupling's effect on the formation energy.", "The hull is built from a list of measured and predicted phases of these elements, in the same method. Most of those were relaxed by a learned potential and then loosely by DFT, which in a few left the potential's cell as it was.", "In our tests the cohesive energies of 22 transition metals missed by 0.4 eV per atom on average, and a compound carries its elements' errors in proportion.", "The states at the Fermi level are averaged over about 0.1 eV.", "A label such as Pt1 counts that element's sites, in the structure's order.", "The formation energy is relative to ferromagnetic bcc Fe, fcc Pt and fcc Au.", "Our list of phases has no other structure of this formula, so none was compared.", "r²SCAN puts the magnetic metals Cr, Fe and Co too low in energy beside many of their compounds, so one that has been made can seem unstable, most of all where that element is among its competing phases. In our tests, the formation energies of CoSb, Co₂P, Zr₂Co, HfCo₂, FeGe, FeSi and Cr₃Si lay about 0.1 to 0.2 eV per atom above measured ones, but those of Pt's alloys with Cr or Fe (CrPt₃, FePt, FePt₃ and Fe₃Pt) lay about as far below.", "r²SCAN can give a metal moments that are too large, or that the real one lacks, and can choose the wrong order."], "structure": {"cell": {"a": 14.084, "b": 3.914, "c": 6.264, "beta": 106.04}, "sites": [["Fe", "4i", 0.2737, 0, 0.3494], ["Pt", "4i", 0.1002, 0, 0.4658], ["Pt", "4i", 0.1829, 0, 0.9156], ["Pt", "4i", 0.353, 0, 0.7899], ["Pt", "4i", 0.4517, 0, 0.2772], ["Au", "2a", 0, 0, 0]], "relaxed_in": "r²SCAN", "before_relaxation": {"source": "a calculated one from the Alexandria database", "space_group": "C2/m", "cell": {"a": 14.233, "b": 3.92, "c": 6.305, "beta": 105.7}, "sites": [["Fe", "4i", 0.273, 0, 0.3525], ["Pt", "4i", 0.0998, 0, 0.4641], ["Pt", "4i", 0.1835, 0, 0.9131], ["Pt", "4i", 0.354, 0, 0.7934], ["Pt", "4i", 0.4512, 0, 0.2777], ["Au", "2a", 0, 0, 0]]}}, "values": {"formation_energy_eV_per_atom": -0.174, "energy_above_hull_meV_per_atom": 57, "cohesive_energy_eV_per_atom": 5.47, "band_gap_eV": 0.0, "states_at_fermi_level_per_eV_per_atom": 0.67, "unenhanced_sommerfeld_coefficient_mJ_per_K2_per_mol_of_atoms": 1.58, "density_g_per_cm3": 18.71, "volume_Å3_per_atom": 15.08, "magnetic_order": "ferromagnetic", "kind_of_order_is_decided_in_this_method": true, "net_moment_μB_per_formula_unit": 9.35, "formation_energy_with_spin_orbit_eV_per_atom": -0.16, "band_gap_with_spin_orbit_eV": 0.0, "states_at_fermi_level_with_spin_orbit_per_eV_per_atom": 0.7, "dimensions_of_bonding": 3, "is_polar": false, "nearest_neighbours_Å": {"Fe–Pt": 2.63, "Pt–Au": 2.77}, "neighbours": {"Fe": "10 Pt at 2.63 to 2.74 Å and 2 Fe at 2.92 Å [cuboctahedron]", "Pt1": "3 Fe (2 at 2.68 and 1 at 2.74 Å), 8 Pt at 2.72 to 2.97 Å and 1 Au at 2.87 Å [cuboctahedron]", "Pt2": "3 Fe (1 at 2.66 and 2 at 2.74 Å), 8 Pt at 2.72 to 2.83 Å and 1 Au at 2.77 Å [cuboctahedron]", "Pt3": "3 Fe (2 at 2.63 and 1 at 2.68 Å), 7 Pt at 2.72 to 2.98 Å and 2 Au at 2.89 Å [cuboctahedron]", "Pt4": "1 Fe at 2.67 Å, 9 Pt at 2.75 to 2.98 Å and 2 Au at 2.82 Å [cuboctahedron]", "Au": "12 Pt at 2.77 to 2.89 Å [cuboctahedron]"}, "shortest_distances_of_other_pairs_Å": {"Fe–Au": 3.87, "Au–Au": 3.91}, "lowest_mixture_of_other_formulas": [{"formula": "FePt5", "space_group": "Cmmm", "share_of_atoms": 0.545, "formation_energy_eV_per_atom": -0.225, "structure_is_from": "OQMD"}, {"formula": "FePt3", "space_group": "Pm-3m", "share_of_atoms": 0.364, "formation_energy_eV_per_atom": -0.297, "structure_is_from": "the Materials Project"}, {"formula": "Au", "share_of_atoms": 0.091}], "energy_above_that_mixture_meV_per_atom": 57}, "run_times": {"relaxation_and_ground_state": ["The learned potential PET-OMat, first guess at the structure, which DFT may not use (11 atoms): 11 s on 4 vCPUs (AMD EPYC).", "Our DFT code, r²SCAN single point, 2 runs (11 atoms): 9 s (200 k-points, light settings) and 12 s (72 k-points, spin-polarised) on 4 vCPUs (AMD EPYC).", "Our DFT code, r²SCAN single point, 22 runs (spin-polarised): from 9 s (11 atoms, 200 k-points, light settings) to 2.6 min (22 atoms, 320 k-points) on 16 vCPUs, summing to 14 min.", "Our DFT code, r²SCAN relaxation, 5 runs (spin-polarised, 4 steps): from 16 s (11 atoms, 225 k-points) to 5.9 min (44 atoms, 160 k-points) on 16 vCPUs, summing to 8.4 min.", "Our DFT code, r²SCAN single point with band energies (11 atoms, 640 k-points, bands at 383 k-points, spin-polarised): 39 s on 16 vCPUs (AMD EPYC).", "Our DFT code, r²SCAN single point with density of states (11 atoms, 135 k-points, 1,080-point k-mesh for the density of states, spin-polarised): 20 s on 16 vCPUs (Intel Xeon).", "Our DFT code, r²SCAN+SOC single point with density of states (11 atoms, 135 k-points, 1,080-point k-mesh for the density of states): 73 s on 16 vCPUs (AMD EPYC).", "Together these used 6.5 vCPU-hours."]}}